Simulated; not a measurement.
{"formula": "Bi2PdZrO6", "space_group": "C2", "property": "point defect", "of": {"defect": "Pd on Bi's site"}, "method": {"name": "HSE06 supercell at one k-point, with the atoms held where r²SCAN left them after a search in PBEsol, and corrected for its size", "program": "VASP 6.6.1, with our DFT code for the band gap and the permittivities, and pydefect 0.10.1 for the correction"}, "notes": ["Charges from +1 to −3 were calculated, in a supercell of 60 atoms whose images lie 10.0 Å apart. There, at one mean-value k-point, away from Γ, VASP relaxed 18 defect structures with PBEsol, and then, with r²SCAN, the best at each charge that the defect held. A relaxation stops, often at its first step in the second functional, once it is predicted to gain under 4 meV more in the first or 8 meV in the second, and that gain is counted. One that runs out of steps may have up to 50 meV left. The size correction (after Kumagai and Oba) uses a static permittivity of 28 to 106 by axis.", "Each charge's spin was chosen at a k-point that splits degenerate levels, and in PBEsol unless another came close there, so a higher one may be the true one. Only the nearest neighbours are listed, so longer bonds may be left out.", "The remaining notes are on the crystal's structure and ground state.", "In our tests on compounds of Rh, Ir, Pd, Pt or Au with oxygen or a halogen, the gap in r²SCAN was typically 30 to 50% narrower than HSE06's, which may itself be too wide."], "caution": "Some of these results are doubtful; see the notes after them.", "values": {"host_band_gap_eV": 2.62, "stable_charges": [0, -1, -2, -3], "transition_levels": [{"charges": "0/-1", "above_valence_band_eV": 0.26, "below_conduction_band_eV": 2.35}, {"charges": "-1/-2", "above_valence_band_eV": 0.92, "below_conduction_band_eV": 1.7}, {"charges": "-2/-3", "above_valence_band_eV": 2.44, "below_conduction_band_eV": 0.18}]}, "structure": {"cell": {"a": 10.788, "b": 5.558, "c": 5.013, "beta": 109.64}, "sites": [["Bi", "4c", 0.2418, 0, 0.7317], ["Pd", "2a", 0, 0.9525, 0], ["Zr", "2b", 0, 0.4407, 0.5], ["O", "4c", 0.0864, 0.6979, 0.3004], ["O", "4c", 0.0894, 0.1953, 0.3003], ["O", "4c", 0.181, 0.3901, 0.813]], "relaxed_in": "r²SCAN", "starting_structure": "a calculated one from the Alexandria database"}, "ground_state": {"method": "r²SCAN", "program": "our DFT code", "energy_above_hull_meV_per_atom": 109, "magnetic_order": "none"}, "notes_on_the_results": {"notes": ["VASP then ran HSE06 on four of the defect's structures and on the perfect cell, with the atoms held. Those are the states that were stable in r²SCAN or might become so, with any other spin that lay lowest in PBEsol but that neither of the two could hold, and the hybrid hasn't tested any other charge. The valence-band top is the perfect cell's highest level, moved by r²SCAN's step from its k-point to the true top, and the gap of 2.6 eV is HSE06's by our DFT code. These values leave out spin–orbit coupling, which narrows the ground state's gap by 0.09 eV.", "As the Fermi level rises through the gap, the defect's charge goes from 0 to −1, then −2, then −3. (0/−1) lies 0.26 eV above the valence-band top and 2.35 eV below the conduction-band bottom. (−1/−2) lies 0.92 eV above the valence-band top and 1.70 eV below the conduction-band bottom. (−2/−3) lies 2.44 eV above the valence-band top and 0.18 eV below the conduction-band bottom. No positive state was found to be stable in the gap.", "Counting from the valence-band top, the study from r²SCAN's energies, in the same gap, has (0/−1) at 0.69 eV; (−1/−2) at 1.01 eV; (−2/−3) at 2.09 eV.", "At a charge of −1, it has 4 O at 2.00 to 2.27 Å, where Bi had 5 O at 2.21 to 2.53 Å (of which 2 O are now 2.97 to 3.30 Å away), and lies 0.5 Å off the site. At a charge of −2, with one unpaired electron and 80% of the atoms' spin on one Pd, it has 3 O at 2.10 to 2.42 Å, where Bi had 5 O at 2.21 to 2.53 Å (of which 2 O are now 3.08 to 3.12 Å away), and lies 0.4 Å off the site, and one O atom has moved 1.0 Å away from the defect's site. At a charge of 0, with one unpaired electron and 55% of the atoms' spin on two Pd, it has 4 O at 1.99 to 2.29 Å, where Bi had 5 O at 2.21 to 2.53 Å (of which 2 O are now 2.82 to 3.30 Å away), and lies 0.5 Å off the site. At a charge of −3, it has 2 O at 2.12 to 2.20 Å, where Bi had 5 O at 2.21 to 2.53 Å (of which 3 O are now 2.93 to 3.20 Å away), and lies 0.5 Å off the site, and one O atom has moved 1.1 Å away from the defect's site.", "Where Pd has a partly filled d or f shell, its levels are less sure, since its structures and spins come from semilocal functionals, and a hybrid too can misplace such a shell. That near the conduction-band bottom, and at so high a charge, (−2/−3) may not lie in the gap at all, given the error of the correction for the cell's size.", "In the study in r²SCAN, the last electron at a charge of −3 is bound hardly more deeply, if at all, than one that traps itself in the perfect crystal, which gains 0.43 eV with its self-interaction avoided. So it may belong or pass to the host, and that charge may not be stable. In such a compound of Bi and Pd, HSE06's gap may be too wide as well as too narrow, and the levels' depths err with it."], "on_the_method": {"known_error": "This sort of defect wasn't checked systematically, but donors' levels deeper than 0.1 eV were 0.3 eV from measured ones on average, and anion vacancies' 0.5 eV."}}, "run_times": {"this_property": ["Our DFT code, r²SCAN single point (10 atoms, 72 k-points): 8 s on 4 vCPUs (Intel Xeon).", "Our DFT code, HSE06 single point with band energies (10 atoms, 135 k-points, bands at 6 k-points): 1.9 min on 16 vCPUs (AMD EPYC).", "Our DFT code, r²SCAN single point with band energies (10 atoms, 135 k-points, bands at 4 k-points): 17 s on 4 vCPUs (Intel Xeon).", "Our DFT code, r²SCAN DFPT Γ-point phonons, permittivity and Born charges with their ground state (10 atoms, 120 k-points, further k-points of its own for the field's response): 79 s on 16 vCPUs (AMD EPYC).", "Our DFT code, r²SCAN DFPT Γ-point phonons with their ground state (10 atoms, 480 k-points): 2.1 min on 16 vCPUs (Intel Xeon).", "pydefect, finite-size charge corrections, 22 runs: 1 to 5 s each on 4 vCPUs, summing to 61 s.", "Its runs, timed or not, include those on the perfect crystal, and the semilocal search for the defect's structures."]}}